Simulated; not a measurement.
{"formula": "Li2MgIr", "space_group": "P-43m", "property": "surface energy and work function", "of": {"face": "(1 1 0)", "terminations": ["Li, with Li2Mg2Ir2 at 0.17 Å beneath it as cut", "Li4Mg2Ir2, with Li at 2.01 Å beneath it as cut"]}, "method": {"name": "r²SCAN on a slab", "program": "dft", "known_error": "In our r²SCAN tests, work functions were 0.2 eV too low on average and up to 0.7 (37 faces of 16 crystals), and five elements' mean surface energies within 21% of measurement; compounds' are untested."}, "notes": ["The surface stress is rough: in our test on one face of a metal, it went from 0.8 to 1.9 N/m with the mesh and the thickness.", "The slab's two sides differ, so its energy and stress are their means, and any pair of numbers is in the order of the terminations.", "The slab is bare and stoichiometric. A learned potential (PET-OMat) chose its cut and starting positions, from which r²SCAN relaxed it, with its middle held. A reconstruction may have been missed, and no other thickness was tried.", "The values leave out spin–orbit coupling."], "values": {"mean_surface_energy_J_per_m2": 1.1, "work_function_eV": [3.75, 3.69], "mean_tensile_surface_stress_averaged_over_directions_N_per_m": 0.4, "outer_atoms_move_out_from_slab_middle_A": [{"Li": -0.13}, {"Mg": 0.09, "Li": {"least": -0.17, "greatest": 0.46}, "Ir": -0.23}]}, "structure": {"cell": {"a": 6.151}, "sites": [["Li", "1a", 0, 0, 0], ["Li", "3d", 0.5, 0, 0], ["Li", "4e", 0.2308, 0.2308, 0.2308], ["Mg", "1b", 0.5, 0.5, 0.5], ["Mg", "3c", 0, 0.5, 0.5], ["Ir", "4e", 0.7526, 0.7526, 0.7526]], "relaxed_in": "r²SCAN", "starting_structure": "a calculated one from the Materials Project", "slab": {"atoms": 48, "thickness_A": 13.0, "surface_cell": {"a": 6.15, "b": 8.7, "gamma": 90.0}}}, "ground_state": {"method": "r²SCAN", "program": "dft", "energy_above_hull_meV_per_atom": 122, "magnetic_order": "none"}, "notes_on_the_results": {"notes": ["The cut breaks 15.0 Li–Ir (2.64 to 2.95 Å), 15.0 Li–Mg (2.74 to 3.08 Å), 7.5 Li–Li (2.46 to 2.60 Å), 7.5 Mg–Ir (2.67 to 2.69 Å) and 3.7 Mg–Mg (3.08 Å) bonds per nm², for the two new faces together.", "Another cut of this face gives 1.15 J/m², as the mean of its two sides."]}, "run_times": {"this_property": ["The learned potential PET-OMat, first guess at the structure, which DFT may not use (16 atoms): 7 s on 4 vCPUs (AMD EPYC).", "The learned potential PET-OMat, screening and relaxations of candidate slabs, 3 runs (at most 112 atoms): from 80 s (1 face) to 3.4 min (8 faces) on 16 vCPUs (AMD EPYC), summing to 6.2 min.", "r²SCAN relaxation in a fixed cell (48 atoms, 25 k-points, cell with vacuum, 4 steps): 2.2 min on 4 vCPUs (Intel Xeon Platinum 8375C).", "r²SCAN relaxation in a fixed cell, 4 runs (cell with vacuum): from 40 s (32 atoms, 36 k-points, 5 steps) to 3.7 min (96 atoms, 15 k-points, 4 steps) on 16 vCPUs, summing to 7.9 min.", "r²SCAN single point, 6 runs: from 35 s (48 atoms, 49 k-points, cell with vacuum) to 4.1 min (96 atoms, 28 k-points, cell with vacuum) on 16 vCPUs, summing to 11 min.", "r²SCAN single point, 4 runs: from 59 s (16 atoms, 891 k-points) to 12 min (32 atoms, 532 k-points) on 4 vCPUs (Intel Xeon 6975P-C), summing to 18 min.", "Together these used 8.1 vCPU-hours.", "These runs were for 5 cuts of its faces together."]}}